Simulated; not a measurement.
{"material": "LiNi2Si", "structure_type": "space group Fm-3m", "space_group": "Fm-3m (225)", "method": "Plane-wave PAW DFT, on a perfect, fully ordered crystal. r²SCAN, PBEsol and RPBE each relaxed it at 0 K within its space group, and searched its primitive cell for a lower electronic or magnetic state. Each keeps its own lattice. The main method is r²SCAN, whose lattice and moments any further method takes, with no such search. Spin–orbit coupling is left out unless it's named. The linearised Boltzmann equation was solved with harmonic phonons and their couplings from density-functional perturbation theory. It leaves out thermal expansion, anharmonicity, defects, and scattering by other electrons or by spins. A mean resistivity is that of the mean conductivity. A mean free path is the Fermi surface's ρλ over the resistivity, unless it's weighted by the current.", "lab_check": "This method missed its lab check. At room temperature the main method differed from the measured phonon-limited resistivities of 10 compounds by a factor of 1.6 on average (7 too low). Studies of one compound can differ by 70%. It differed from 16 less certain values, most of which include defects' resistance, by a factor of 1.9 on average (15 too low).", "conventional_cell_by_method": {"r²SCAN": {"a_A": 5.4864}, "PBEsol": {"a_A": 5.4769}, "RPBE": {"a_A": 5.5971}}, "primitive_cell_in_r²SCAN": {"vectors_A": [[0.0, 2.7432, 2.7432], [2.7432, 0.0, 2.7432], [2.7432, 2.7432, 0.0]], "fractional_sites": [["Li", 0.0, 0.0, 0.0], ["Ni", 0.25, 0.25, 0.25], ["Ni", 0.75, 0.75, 0.75], ["Si", 0.5, 0.5, 0.5]]}, "by_method": {"r²SCAN": {"resistivity_uohm_cm": {"295 K": 6.28, "373 K": 8.23, "673 K": 15.4}, "at_295_K": {"mean_free_path_nm": 10.1, "current_weighted_mean_free_path_nm": 14.1}, "on_the_0_K_Fermi_surface": {"electron_phonon_coupling": 0.286, "transport_coupling": 0.313, "log_mean_phonon_meV": 19.5, "squared_plasma_energy_eV2": 48.7}}, "PBEsol": {"resistivity_uohm_cm": {"295 K": 5.92, "373 K": 7.77, "673 K": 14.6}, "at_295_K": {"mean_free_path_nm": 10.6, "current_weighted_mean_free_path_nm": 14.3}, "on_the_0_K_Fermi_surface": {"electron_phonon_coupling": 0.267, "transport_coupling": 0.291, "log_mean_phonon_meV": 19.8, "squared_plasma_energy_eV2": 48.4}}, "RPBE": {"resistivity_uohm_cm": {"295 K": 6.88, "373 K": 8.96, "673 K": 16.7}, "at_295_K": {"mean_free_path_nm": 9.51, "current_weighted_mean_free_path_nm": 12.8}, "on_the_0_K_Fermi_surface": {"electron_phonon_coupling": 0.277, "transport_coupling": 0.299, "log_mean_phonon_meV": 18.6, "squared_plasma_energy_eV2": 43.8}}}, "mean_resistivity_at_295_K": {"range_across_methods_as_percent_of_their_mean": 15.0, "over_copper's_in_the_same_functional": {"r²SCAN": 3.79, "PBEsol": 3.65, "RPBE": 3.69}}, "convergence_in_r²SCAN_at_295_K": {"meshes": {"electrons": [20, 20, 20], "phonons": [4, 4, 4], "scattering": [20, 20, 20]}, "compared_with": "only a scattering mesh of half the divisions", "largest_change_of_the_resistivity_along_an_axis_percent": -0.8}, "run_times": ["r²SCAN relaxation of the crystal, with a search for lower electronic states, in the DFT code (4 atoms): 61 s on 32 vCPUs (AMD EPYC).", "PBEsol relaxation of the crystal, with a search for lower electronic states, in the DFT code (4 atoms): 30 s on 32 vCPUs (AMD EPYC).", "RPBE relaxation of the crystal, with a search for lower electronic states, in the DFT code (4 atoms): 20 s on 32 vCPUs (Intel Xeon).", "r²SCAN phonons and phonon-limited resistivity, in the DFT code, 2 runs (4 atoms): 43 to 49 s each on one H100.", "PBEsol phonons and phonon-limited resistivity, in the DFT code, 2 runs (4 atoms): 39 to 57 s each on one H100.", "RPBE phonons and phonon-limited resistivity, in the DFT code, 2 runs (4 atoms): 39 to 47 s each on one H100."]}